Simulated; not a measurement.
{"formula": "Ag2S", "space_group": "P2_12_12_1", "property": "Seebeck coefficient against doping and temperature", "of": {"carriers": "electrons"}, "method": {"name": "Boltzmann equation at a constant relaxation time, on r²SCAN's bands with spin–orbit coupling", "program": "The DFT code and BoltzTraP2 26.3.1", "known_error": "In our tests on six undoped semimetals at 300 K, it had the wrong sign in four, and missed the measured coefficients by 9 to 177 μV/K. In later tests with the DFT code on ScAs and WSi₂, whose bands overlap by over 1 eV, it had the right signs, and missed their small coefficients by up to 7 μV/K. In our tests on 18 doped crystals with gaps under 1 eV in r²SCAN, it missed 76 measured coefficients by 24 μV/K in the median, and nine in ten by under 100."}, "notes": ["BoltzTraP2 interpolated the bands from 155 k-points that symmetry leaves distinct, and misses further points near the edges by about 1 meV.", "Each mass is that of one parabolic band with as many electrons and the same conductivity or Seebeck coefficient. Those are of the electrons alone, and count the undoped crystal's own among them.", "The values without an axis are for grains of all orientations side by side.", "While one sign of carrier conducts, the coefficient depends on how the relaxation time changes with energy, and not on its length. The second set of values has scattering in proportion to the density of states, which in doped crystals missed measurements by more, nearly always falling short, and sometimes had the wrong sign. Among undoped semimetals it had the measured sign in CoSi, NbP, NbAs, TaAs and ScAs, but on r²SCAN's bands not in Fe₂VAl.", "Doping only moves the Fermi level in the static crystal's bands, which is crude at 10²¹ per cm³. Phonon drag and polarons are left out, and whether the crystal can be so doped or so heated isn't calculated.", "The remaining notes are on the crystal's structure and ground state.", "A real form can lie above another if it is made at high pressure or temperature. DFT can also misrank two forms, as r²SCAN puts rutile above anatase, and hcp Co above bcc.", "r²SCAN puts Cu's and Ag's filled d levels too high, so such a compound's gap is typically 0.6 to 1.1 eV too narrow, and can close."], "caution": "Some of these results are doubtful; see the notes after them.", "values": {"net_doping_per_cm3": [1e+18, 1e+19, 1e+20, 1e+21], "seebeck_coefficient_microvolt_per_K": {"300 K": [-60, -81, -43, null], "600 K": [-55, -65, -76, null], "900 K": [-53, -59, -84, null]}, "seebeck_coefficient_with_scattering_by_density_of_states_microvolt_per_K": {"300 K": [-122, -116, -30, null], "600 K": [-120, -116, -59, null], "900 K": [-110, -107, -73, null]}, "seebeck_coefficient_by_axis_microvolt_per_K": {"a": {"300 K": [-12, -49, -49, null], "600 K": [-14, -31, -82, null], "900 K": [-25, -34, -84, null]}, "b": {"300 K": [-107, -119, -46, null], "600 K": [-98, -104, -83, null], "900 K": [-88, -91, -95, null]}, "c": {"300 K": [-63, -76, -34, null], "600 K": [-52, -59, -63, null], "900 K": [-45, -50, -72, null]}}, "conductivity_over_relaxation_time_1e18_per_ohm_m_s": {"300 K": [1.9, 2.2, 9.2, null], "600 K": [4.2, 4.5, 9.4, null], "900 K": [7.1, 7.3, 11, null]}, "conductivity_over_relaxation_time_by_axis_1e18_per_ohm_m_s": {"a": {"300 K": [1.6, 1.7, 7.6, null], "600 K": [3.8, 3.9, 7.9, null], "900 K": [6.6, 6.7, 9.5, null]}, "b": {"300 K": [1.4, 1.8, 9.9, null], "600 K": [3.8, 4.1, 10, null], "900 K": [6.9, 7.2, 11, null]}, "c": {"300 K": [2.7, 3.1, 10, null], "600 K": [5.1, 5.4, 10, null], "900 K": [7.9, 8.1, 11, null]}}, "undoped_seebeck_coefficient_microvolt_per_K": {"300 K": -57, "600 K": -54, "900 K": -52}, "undoped_seebeck_coefficient_with_scattering_by_density_of_states_microvolt_per_K": {"300 K": -123, "600 K": -121, "900 K": -110}, "undoped_seebeck_coefficient_by_axis_microvolt_per_K": {"a": {"300 K": -7, "600 K": -12, "900 K": -24}, "b": {"300 K": -105, "600 K": -97, "900 K": -88}, "c": {"300 K": -61, "600 K": -51, "900 K": -45}}, "undoped_conductivity_over_relaxation_time_1e18_per_ohm_m_s": {"300 K": 1.9, "600 K": 4.2, "900 K": 7.1}, "undoped_conductivity_over_relaxation_time_by_axis_1e18_per_ohm_m_s": {"a": {"300 K": 1.5, "600 K": 3.7, "900 K": 6.5}, "b": {"300 K": 1.4, "600 K": 3.8, "900 K": 6.9}, "c": {"300 K": 2.6, "600 K": 5.1, "900 K": 7.9}}, "undoped_carriers_of_each_sign_per_cm3": {"300 K": 1.4e+19, "600 K": 3.5e+19, "900 K": 6.3e+19}, "fermi_level_above_the_conduction_band_bottom_eV": {"300 K": [0.04, 0.05, 0.2, null], "600 K": [0.07, 0.08, 0.2, null], "900 K": [0.11, 0.12, 0.21, null]}, "conductivity_mass_in_electron_masses": {"300 K": [0.27, 0.28, 0.31, null], "600 K": [0.3, 0.3, 0.31, null], "900 K": [0.31, 0.31, 0.32, null]}, "seebeck_mass_in_electron_masses": {"300 K": [0.39, 0.39, 0.31, null], "600 K": [0.34, 0.34, 0.31, null], "900 K": [0.32, 0.32, 0.31, null]}, "highest_power_factor_over_relaxation_time_1e10_W_per_m_K2_s": {"300 K": 2.5, "600 K": 5.4, "900 K": 8.5}, "doping_at_that_power_factor_per_cm3": {"300 K": 4e+19, "600 K": 9e+19, "900 K": 2e+20}, "seebeck_coefficient_at_that_power_factor_microvolt_per_K": {"300 K": -82, "600 K": -78, "900 K": -76}, "overlap_of_these_bands_eV": 0.03}, "structure": {"cell": {"a": 4.327, "b": 6.922, "c": 7.329}, "sites": [["Ag", "4a", 0.0104, 0.2264, 0.3576], ["Ag", "4a", 0.1538, 0.6115, 0.5451], ["S", "4a", 0.122, 0.9961, 0.6562]], "relaxed_in": "r²SCAN", "starting_structure": "a calculated one from the Materials Project"}, "ground_state": {"method": "r²SCAN", "program": "dft", "energy_above_hull_meV_per_atom": 21, "magnetic_order": "none"}, "notes_on_the_results": {"notes": ["The undoped crystal's own electrons and holes change the coefficient by 10 μV/K or more up to 10¹⁹ per cm³ at 300 K, up to 10¹⁹ at 600 K and up to 10²⁰ at 900 K, and the second set's often at heavier doping and lower temperature too. Those values hang on the overlap, and on giving electrons and holes the same relaxation time. r²SCAN can close a real gap. HSE06 gives these bands a gap of 0.11 eV.", "The bands have an overlap of 0.03 eV, against a gap or overlap of under 0.05 eV without spin–orbit coupling. A narrow gap or an overlap can change much with the method, and these results with it.", "Within 0.3 eV of their bottom, the conduction bands have minima at a point near k = (0.07, 0.02, 0) (2 valleys). Here k is in the reciprocal axes of the conventional cell. Valleys with a barrier of under 15 meV between them count as one.", "If the real crystal has a gap, even HSE06 may leave it too narrow or closed, since the structure was relaxed without one, which can move the bonds that set it.", "The undoped values hang on the overlap, and the coefficient above all on the assumption that electrons and holes have the same relaxation time.", "A null Seebeck coefficient at one doping is where the Fermi level would lie over 0.5 eV beyond the overlap, which wasn't calculated.", "The highest power factor is sought among the dopings of 10¹⁷ to 10²¹ per cm³ that give the coefficient the carriers' own sign, and leave the Fermi level within 0.5 eV of the overlap. At 300, 600 and 900 K its coefficient is under 100 μV/K in size, so the carriers' own conduction of heat would leave a poor thermoelectric.", "The remaining notes are on the crystal's structure and ground state.", "The crystal lies 21 meV per atom above another structure of this formula, one from the Materials Project in space group Cmcm."]}, "run_times": {"this_property": ["r²SCAN+SOC single point with band energies, 4 runs (12 atoms, 224 k-points): from 35 s (bands at 27 k-points) to 45 s (bands at 60 k-points) on 16 vCPUs, summing to 2.6 min.", "BoltzTraP2, band interpolation and Boltzmann transport (12 atoms, 14 bands, 155 irreducible k-points): 13 s on 4 vCPUs (Intel Xeon).", "BoltzTraP2, band interpolation and search for valleys (12 atoms, 14 bands, 155 irreducible k-points): 10 s on 4 vCPUs (Intel Xeon).", "Together these used 44 vCPU-minutes."]}}